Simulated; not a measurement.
{"formula": "NiGaO3", "space_group": "P-1", "property": "dielectric response", "method": {"name": "r²SCAN+U (U = 2.4 eV on Ni) finite displacements for the vibrations and the Born charges, by forces and Berry phases, and HSE06 perturbation theory for the electronic permittivity, at 0 K, in its magnetic order", "program": "dft", "known_error": "In our tests of this method on magnetic insulators in which HSE06 gave a value, most of them with a U, the electronic permittivity was typically 5% from the measured one (12 crystals, whose mean errors reached 10%), and the static one typically 7% (15, many measured at room temperature, whose mean errors reached 21%)."}, "notes": ["Perturbation theory here doesn't take r²SCAN with spin, so the electronic permittivity is HSE06's, on the same structure.", "The indices and the reflectance, at normal incidence, hold well below the gap and above the vibrations, and the polarisability is by Clausius and Mossotti's relation. A single permittivity is a mean over directions, and the single index and the reflectance follow from the mean electronic permittivity. The principal indices are listed lowest first, and the birefringence is their spread.", "Tensors have x along a and y in the plane of a and b, and a Born tensor is that of the atom at its site's listed position, with a row for each direction of the field. An element's sites are numbered in the structure's order.", "The listed frequencies are harmonic, at Γ and transverse, with each degenerate set given once. Stability away from Γ wasn't calculated.", "The remaining notes are on the crystal's structure and ground state.", "In our tests on oxides, the gap in r²SCAN with a U missed measured ones by 0.5 eV on average, and was about as often too wide as too narrow.", "r²SCAN+U can choose the wrong magnetic order, or give one to a crystal that really has none."], "caution": "Some of these results are doubtful; see the notes after them.", "values": {"static_permittivity": 12.9, "electronic_permittivity": 5.94, "ionic_permittivity": 6.93, "refractive_index": 2.44, "principal_refractive_indices": [2.181, 2.514, 2.594], "birefringence": 0.413, "reflectance_below_the_gap": 0.175, "electronic_polarisability_Å3_per_formula_unit": 7.01, "static_permittivity_tensor": [[13.2, 0.8, -0.4], [0.8, 10.6, 0.7], [-0.4, 0.7, 14.9]], "electronic_permittivity_tensor": [[6.4, 0.61, -0.41], [0.61, 5.48, 0.57], [-0.41, 0.57, 5.93]], "born_charges_e": [{"site": "Ni", "mean": 2.2, "tensor": [[2.67, 0.32, -0.05], [0.18, 2.28, -0.26], [-0.15, 0.02, 1.64]]}, {"site": "Ga", "mean": 3.67, "tensor": [[3.62, -0.41, -0.14], [0.45, 3.2, 0.47], [0.14, 0.07, 4.2]]}, {"site": "O1", "mean": -1.83, "tensor": [[-2.17, -0.09, -0.07], [-0.16, -1.7, -0.56], [-0.12, -0.59, -1.61]]}, {"site": "O2", "mean": -1.91, "tensor": [[-1.88, -0.04, -0.6], [-0.36, -1.89, 0.04], [-0.73, 0.01, -1.95]]}, {"site": "O3", "mean": -2.13, "tensor": [[-2.24, 0.22, 0.85], [-0.12, -1.89, 0.31], [0.87, 0.49, -2.27]]}], "infrared_active_frequencies_cm-1": [218, 236, 287, 360, 367, 381, 453, 531, 570, 585, 585, 620], "permittivity_that_each_adds": [0.69, 0.69, 1.89, 0.32, 0.43, 0.71, 0.26, 0.15, 0.62, 0.86, 0.16, 0.15], "other_optical_frequencies_cm-1": [173, 233, 252, 263, 283, 331, 344, 381, 432, 447, 478, 561, 650, 663, 693], "highest_polar_longitudinal_frequency_cm-1": 715}, "structure": {"cell": {"a": 4.871, "b": 4.927, "c": 5.187, "alpha": 62.45, "beta": 89.3, "gamma": 62.32}, "sites": [["Ni", "2i", 0.1546, 0.1928, 0.4626], ["Ga", "2i", 0.3578, 0.7831, 0.0734], ["O", "2i", 0.049, 0.0075, 0.2537], ["O", "2i", 0.2529, 0.2919, 0.7481], ["O", "2i", 0.4294, 0.3167, 0.2421]], "relaxed_in": "r²SCAN+U (U = 2.4 eV on Ni)", "starting_structure": "a calculated one from the Alexandria database"}, "ground_state": {"method": "r²SCAN+U", "program": "dft", "energy_above_hull_meV_per_atom": 113, "magnetic_order": "antiferromagnetic"}, "notes_on_the_results": {"notes": ["Of the 6.93 that the ions add to the mean permittivity, 1.89 comes from the vibration at 287 cm⁻¹ (kinetic energy 56% Ga, 33% O and 12% Ni), 0.86 from that at 585 cm⁻¹ (79% O and 17% Ni) and 0.71 from that at 381 cm⁻¹ (80% O and 16% Ni). The lowest vibration that adds 0.1 or more is at 218 cm⁻¹ (49% Ga and 43% Ni), and adds 0.69. The polar vibrations' mean frequency, weighted by what each adds and taken over inverse squares, is 320 cm⁻¹.", "The lowest optical vibration's kinetic energy is 87% Ga and 11% Ni, and the highest one's 95% O.", "Where the gap without exact exchange is narrow or closed, as it is here, HSE06's electronic permittivity can be far off.", "The structure's symmetry forbids piezoelectricity.", "For comparison, the crystal was relaxed again and calculated wholly in PBEsol, with a U of 6.2 eV on Ni. Its volume there is 0.9% larger. Its gap on the k-mesh is then 0.43 eV. That gives a mean electronic permittivity of 11.38 and a static one of 18.4, with the lowest vibration at 165 cm⁻¹. That relaxation, and any run in PBEsol with phonons or Berry phases, count in this record's times, but not in its values."]}, "run_times": {"this_property": ["r²SCAN+U finite-difference Γ-point phonons with their ground state (20 atoms, 224 k-points, spin-polarised): 16 min on 16 vCPUs (AMD EPYC).", "r²SCAN+U single point with Berry-phase polarisation, 31 runs (20 atoms, 280 k-points, spin-polarised): 22 to 70 s each on 16 vCPUs (AMD EPYC), summing to 30 min.", "HSE06 single point (20 atoms, 48 k-points, spin-polarised): 8.8 min on 16 vCPUs (AMD EPYC).", "HSE06 DFPT permittivity and Born charges with their ground state (20 atoms, 48 k-points, further k-points of its own for the field's response, spin-polarised): 6.9 min on 32 vCPUs (AMD EPYC).", "PBEsol+U single point, 6 runs (20 atoms, spin-polarised): from 8 s (32 k-points, light settings) to 1.8 min (256 k-points) on 4 vCPUs, summing to 3.2 min.", "PBEsol+U search for the lowest filling of the orbitals, 2 runs (20 atoms, 18 k-points, spin-polarised, light settings): 6 to 15 s each on 4 vCPUs.", "PBEsol+U relaxation (20 atoms, 108 k-points, spin-polarised, 7 steps): 1.7 min on 4 vCPUs (Intel Xeon 6975P-C).", "PBEsol+U single point with band energies, 2 runs (20 atoms, 224 k-points, spin-polarised): 68 s (bands at 60 k-points) and 84 s (bands at 359 k-points) on 4 vCPUs.", "PBEsol+U single point with band energies (20 atoms, 224 k-points, bands at 30 k-points, spin-polarised): 3 s on one H100 GPU.", "PBEsol+U DFPT Γ-point phonons, permittivity and Born charges with their ground state (20 atoms, 224 k-points, further k-points of its own for the field's response, spin-polarised): 5.0 min on 16 vCPUs (AMD EPYC).", "Together these used 20 vCPU-hours and 3 s of an H100."]}}